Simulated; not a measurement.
{"formula": "BaB2TeO6", "space_group": "R-3", "property": "spin–orbit splittings at the band edges", "method": {"name": "r²SCAN with spin–orbit coupling", "program": "dft", "known_error": "In our tests on 11 semiconductors with no atom heavier than tellurium, r²SCAN's split-off energies were typically 5% under the measured ones (in Carrier and Wei, arXiv:cond-mat/0403409), while its gaps are usually too narrow, and its spin splittings have had only one test against measurement (Sakano et al., arXiv:1205.3005)."}, "notes": ["The bands, and so the gap, were made self-consistent with spin–orbit coupling, with no atom moved.", "The crystal has an inversion, which with time reversal keeps every level twofold, so no band's spins are split.", "Coordinates of k are in the reciprocal axes of the conventional cell.", "The remaining notes are on the crystal's structure and ground state.", "The gap in r²SCAN is typically 20 to 30% too narrow, by our tests."], "structure": {"cell": {"a": 5.14, "c": 18.147}, "sites": [["Ba", "3a", 0, 0, 0], ["B", "6c", 0, 0, 0.2358], ["Te", "3b", 0, 0, 0.5], ["O", "18f", 0.0423, 0.43, 0.9056]], "relaxed_in": "r²SCAN", "starting_structure": "a calculated one from the Open Quantum Materials Database"}, "values": {"r²SCAN_gap_without_the_coupling_eV": 3.1, "r²SCAN_gap_with_the_coupling_eV": 3.01, "valence_top_at": "zone-boundary point k = (0.5, 0, 0.5)", "conduction_bottom_at": "zone-boundary point k = (0.5, 0, 0.5)", "valence_spin_splitting_meV": 0, "valence_spin_splitting_coefficient_α_eV_Å": 0, "conduction_spin_splitting_meV": 0, "conduction_spin_splitting_coefficient_α_eV_Å": 0}, "ground_state": {"method": "r²SCAN", "program": "dft", "energy_above_hull_meV_per_atom": 136, "magnetic_order": "none"}, "notes_on_the_results": {"notes": ["Without the coupling, neither edge is a threefold level that lies clear of the other bands, so no split-off energy is given."]}, "run_times": {"this_property": ["r²SCAN+SOC single point with band energies (10 atoms, 81 k-points, with a search for the band edges over many further k-points): 8 s on 16 vCPUs (AMD EPYC)."]}}